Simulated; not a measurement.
{"formula": "Sr3InN", "space_group": "Pm-3m", "property": "Bader charges", "method": {"name": "r²SCAN+rVV10, with Bader's analysis of the density", "program": "our DFT code", "known_error": "In our tests on over 100 crystals, our DFT code's and VASP's mean charges of an element differed by 0.01 e in the median, and by about 0.3 e at most, in perchlorates, where our DFT code's match a calculation with all the electrons."}, "notes": ["A Bader charge is not an oxidation state: in a salt it's usually smaller, and in an alloy it also counts how the atoms share the space.", "Our own script averages the atoms' charges, and gives any maximum of the density on a bond between two like atoms of a non-metal or metalloid to those atoms.", "Electrons between the atoms, as in an electride, count as an atom's unless the density has a maximum there.", "The remaining notes are on the crystal's structure and ground state.", "r²SCAN+rVV10 can give a metal moments that are too large, or that the real one lacks, and can choose the wrong order."], "caution": "The crystal's structure or ground state is in some doubt; see the notes after the results.", "values": {"mean_charges_e": {"Sr": 1.31, "In": -1.9, "N": -2.02}, "mean_basin_volumes_Å3": {"Sr": 21.6, "In": 58.4, "N": 22.1}}, "structure": {"cell": {"a": 5.256}, "sites": [["Sr", "3c", 0, 0.5, 0.5], ["In", "1a", 0, 0, 0], ["N", "1b", 0.5, 0.5, 0.5]], "relaxed_in": "r²SCAN+rVV10", "starting_structure": "a calculated one from the Alexandria database"}, "ground_state": {"method": "r²SCAN+rVV10", "program": "our DFT code", "energy_above_hull_meV_per_atom": 52, "magnetic_order": "antiferromagnetic"}, "notes_on_the_results": {"notes": ["The remaining notes are on the crystal's structure and ground state.", "In its magnetic order, a distortion strains the crystal by up to 1.2%, which is averaged out in the structure that is given."]}, "run_times": {"this_property": ["Our DFT code, r²SCAN+rVV10 single point with Bader charges (10 atoms, 294 k-points, spin-polarised): 23 s on 16 vCPUs (AMD EPYC)."]}}